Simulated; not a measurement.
{"formula": "Li3Ca2YbPb3", "space_group": "P-6m2", "property": "electric field gradients and quadrupole couplings", "method": {"name": "r²SCAN", "program": "dft", "known_error": "In our tests on 74 crystals, none a known magnet or with a U, 83 quadrupole couplings lay typically 10% from the measured ones, but small ones can be far off, and in four salts with nearly degenerate d orbitals Fe's Mössbauer splittings were mostly 1.6 to 3 times too large."}, "notes": ["The gradients are for atoms at rest. Vzz is the tensor's principal value of largest size. A coupling is the size of eQVzz/h, for the isotope's tabulated quadrupole moment Q (Stone, IAEA, INDC(NDS)-0833, 2021). A site's number counts its element's sites in the structure's order.", "Spin–orbit coupling is left out, which can move the gradients at and beside Yb and Pb. In our tests it moved some heavy elements' by next to nothing, and Bi's in Bi₂Se₃ by over half.", "We haven't compared a gradient at Pb1 and Pb2 with measurement, so the known error doesn't cover it.", "The gradients are those of the magnetic state, whose order, uneven filling of the orbitals or slight distortion can give a site a gradient or an asymmetry that the structure's symmetry forbids. Where it makes a site's atoms differ, the largest is given. An NQR line leaves out the hyperfine field of that order, which would split it.", "The remaining notes are on the crystal's structure and ground state.", "r²SCAN binds trivalent Yb too weakly, by about 0.6 eV for each Yb atom beyond its usual error, and divalent YbCl₂ by 0.4, in our tests against measurement. It also puts Yb's filled 4f levels too high, which narrows the gap of a compound of divalent Yb or closes it."], "caution": "Some of these results are doubtful; see the notes after them.", "values": {"sites": {"Li1": {"Vzz_1e21_V_per_m2": 0.2, "asymmetry": 0.01, "Vzz_axis": "along c", "isotope": "7Li", "quadrupole_coupling_size_MHz": 0.192, "highest_NQR_line_MHz": 0.096}, "Li2": {"Vzz_1e21_V_per_m2": 0.09, "asymmetry": 0.01, "Vzz_axis": "along c", "isotope": "7Li", "quadrupole_coupling_size_MHz": 0.09, "highest_NQR_line_MHz": 0.045}, "Ca": {"Vzz_1e21_V_per_m2": -0.66, "asymmetry": 0.01, "isotope": "43Ca", "quadrupole_coupling_size_MHz": 0.654, "highest_NQR_line_MHz": 0.14}, "Yb": {"Vzz_1e21_V_per_m2": null}, "Pb1": {"Vzz_1e21_V_per_m2": 9.99, "asymmetry": 0.06}, "Pb2": {"Vzz_1e21_V_per_m2": 53.4, "asymmetry": 0.0}}}, "structure": {"cell": {"a": 4.904, "c": 11.012}, "sites": [["Li", "1a", 0, 0, 0], ["Li", "2h", "1/3", "2/3", 0.3052], ["Ca", "2i", "2/3", "1/3", 0.1657], ["Yb", "1f", "2/3", "1/3", 0.5], ["Pb", "1c", "1/3", "2/3", 0], ["Pb", "2g", 0, 0, 0.351]], "relaxed_in": "r²SCAN", "starting_structure": "a calculated one from the Open Quantum Materials Database"}, "ground_state": {"method": "r²SCAN", "program": "dft", "energy_above_hull_meV_per_atom": 0, "magnetic_order": "antiferromagnetic"}, "notes_on_the_results": {"notes": ["In 10²¹ V/m², Vzz comes out as −3.76 (asymmetry 0.01) at Yb. That isn't given as a value, since the f shell may be partly filled, and this calculation can't be relied on for which of its orbitals are filled.", "At Ca, Pb1 and Pb2, a coarser mesh of k-points may change the gradient by up to a quarter, or by 0.04 × 10²¹ V/m² where it is small.", "The remaining notes are on the crystal's structure and ground state.", "DFT often gives a metal weak moments that the real one lacks, so this one's may not be real.", "Spin–orbit coupling takes the ground state's density of states at the Fermi level from 0.58 to 0.76 per eV per atom. So large a change may come from a sharp peak, and is then unreliable.", "Spin–orbit coupling takes the ground state's largest spin moment from 0.29 to 0.20 μB."]}, "run_times": {"this_property": ["r²SCAN single point with electric field gradients, 2 runs (18 atoms, spin-polarised): 1.9 min (200 k-points) and 4.9 min (432 k-points) on 16 vCPUs (Intel Xeon)."]}}